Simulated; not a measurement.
{"formula": "Na4Al3Si3O12Cl", "space_group": "P-43n", "property": "band gap under pressure", "method": {"name": "r²SCAN, from cells of slightly less and more volume with the shape and atoms relaxed, at 0 K", "program": "dft", "known_error": "In our tests of r²SCAN on nine mostly stiff crystals without moments, the gap's dE/d ln V was on average 1.0 eV from the measured one and its dE/dP 7 meV per GPa, though a soft crystal's error per GPa can be many times that."}, "notes": ["The remaining notes are on the crystal's structure and ground state.", "The gap in r²SCAN is typically 20 to 30% too narrow, by our tests."], "caution": "The crystal's structure or ground state is in some doubt; see the notes after the results.", "structure": {"cell": {"a": 8.867}, "sites": [["Na", "8e", 0.1771, 0.1771, 0.1771], ["Al", "6c", 0.25, 0.5, 0], ["Si", "6d", 0.25, 0, 0.5], ["O", "24i", 0.0641, 0.3612, 0.649], ["Cl", "2a", 0, 0, 0]], "relaxed_in": "r²SCAN", "starting_structure": "a measured one from the Crystallography Open Database"}, "values": {"gap_slope_with_pressure_meV_per_GPa": 68.3, "gap_slope_with_log_volume_eV": -4.04, "least_direct_gap_slope_with_log_volume_eV": -4.04, "hydrostatic_bulk_modulus_GPa": 59.2}, "measured": ["Measured: bulk modulus 49 GPa (sodalite).", "Measured: bulk modulus 52 GPa (sodalite, single crystal, K' assumed 4, DAC single-crystal XRD)."], "ground_state": {"method": "r²SCAN", "program": "dft", "energy_above_hull_meV_per_atom": 0, "band_gap_eV": 5.41, "magnetic_order": "none"}, "notes_on_the_results": {"notes": ["With 2% less and more volume (steps of 0.02 in ln V), and the shape and atoms relaxed, the pressure changes by +1.24 and −1.13 GPa, which is a bulk modulus of 59.2 GPa.", "The r²SCAN gap changes by +81 meV when squeezed and by −81 meV when stretched, so dE/d ln V is −4.04 eV and dE/dP is 68.3 meV per GPa.", "The gap stays direct, so the least direct gap has nearly the same slope.", "The remaining notes are on the crystal's structure and ground state.", "Learned potentials relaxed some other structures of this formula and put them higher, and DFT didn't calculate them, so one may still be lower."]}, "run_times": {"this_property": ["r²SCAN relaxation in a fixed cell, 3 runs (46 atoms, 54 k-points, 4 steps): 36 to 40 s each on 16 vCPUs (AMD EPYC), summing to 1.9 min.", "r²SCAN single point with band energies, 6 runs (46 atoms, 3×3×3 k-mesh, bands at 6 k-points): 12 to 16 s each on 16 vCPUs (AMD EPYC), summing to 83 s.", "Together these used 53 vCPU-minutes."]}}